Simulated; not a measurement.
{"formula": "MnRhTeO6", "space_group": "P-31c", "property": "magnetic moments under pressure", "method": {"name": "r²SCAN+U (U = 1.7 eV on Mn), from cells of slightly less and more volume with the shape and atoms relaxed, at 0 K", "program": "dft", "known_error": "In our tests of r²SCAN on three strongly magnetic metals, the net moment's fall with pressure was within 12% of the measured one in two of them, but three times too small in YFe₂, and in 29 crystals whose d ln m/d ln V was 1 or more, another meta-GGA found no magnetic order in half, and typically differed by a factor of two in the rest."}, "notes": ["The values leave out spin–orbit coupling.", "The remaining notes are on the crystal's structure and ground state.", "The magnetic orders were compared without spin–orbit coupling, which is strong on Rh, and can change which is lowest.", "r²SCAN+U can choose the wrong magnetic order, or give one to a crystal that really has none."], "caution": "The crystal's structure or ground state is in some doubt; see the notes after the results.", "structure": {"cell": {"a": 5.114, "c": 9.011}, "sites": [["Mn", "2b", 0, 0, 0], ["Rh", "2c", "1/3", "2/3", 0.25], ["Te", "2d", "2/3", "1/3", 0.25], ["O", "12i", 0.0075, 0.3564, 0.6321]], "relaxed_in": "r²SCAN+U (U = 1.7 eV on Mn)", "starting_structure": "a calculated one from the Alexandria database"}, "values": {"log_moment_slope_with_log_volume": 1.01, "hydrostatic_bulk_modulus_GPa": 107}, "ground_state": {"method": "r²SCAN+U", "program": "dft", "energy_above_hull_meV_per_atom": 33, "magnetic_order": "ferrimagnetic"}, "notes_on_the_results": {"notes": ["With 2% less and more volume (steps of 0.02 in ln V), and the shape and atoms relaxed, in the same magnetic order, the pressure changes by +2.25 and −2.04 GPa, which is a bulk modulus of 107 GPa. Each 1% of volume changes a by 0.17% and c by 0.65%.", "The integral of the spin density's size, which is 0.59 μB per atom, changes by −2.12% when squeezed and by +1.91% when stretched, so d ln m/d ln V is 1.01. The net moment doesn't change.", "The remaining notes are on the crystal's structure and ground state.", "The crystal comes out as a metal with its U, which suits insulators: a U favours moments, and an order of charges or orbitals that would open a gap can be missed."]}, "run_times": {"this_property": ["r²SCAN+U relaxation in a fixed cell, 7 runs (18 atoms, 432 k-points, spin-polarised): from 56 s (2 steps) to 1.8 min (5 steps) on 16 vCPUs (AMD EPYC), summing to 9.7 min."]}}